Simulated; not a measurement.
{"formula": "PrZr2F11", "space_group": "Ibam", "property": "orbital make-up of the electronic states", "method": {"name": "r²SCAN, with Löwdin's projections of the states", "program": "our DFT code", "known_error": "In our tests on 61 crystals, our DFT code and VASP agreed within 0.05 eV on a centre and 1 point on a share nine times in ten, but another choice of orbitals often changes a share by 10 to 60% of itself, and typically moves a centre by 0.1 eV, or by 0.3 for an early metal's d and 0.7 for a metal's p."}, "notes": ["Our DFT code projects the states on free atoms' orbitals, made orthogonal by Löwdin's method, and our own script averages over energy, so counts and shares are approximate.", "A shell's centre is the mean energy of the middle 80% of its filled states, over all its element's atoms, and its marks are the means around their 10% and 90% points. Its count includes its share of the bonds, so a formally empty shell has one too.", "What a shell has below the lowest energy that is counted, as in the 2s bands of N, O and F, is left out, so its count can be short.", "Energies are from the valence-band top, and states are counted down to −12 eV. A shell may have gaps between its marks, so its centre is a mean and needn't be a level. Weight in a distant band can pull a mark far out, and the centre too.", "The shares of the highest filled and the lowest empty state are means over any states that are degenerate with them. Those within 0.3 eV can differ, since a flatter band nearby can outweigh that state.", "The rest of the states lies in shells that aren't named, such as most elements' outer s, or in no orbital, as between the atoms. Most metals' empty p shells aren't projected on, so their neighbours' counts and shares take in part of that weight.", "The d shell of Pr is wide enough to take in part of the neighbours' states, so its weight in the filled states can be too high.", "The remaining notes are on the crystal's structure and ground state.", "Pr is calculated as trivalent, with its 4f electrons held in the core, so their moment and levels are left out. Its PAW file is pslibrary's, regenerated with an added f projector that was set by agreement with VASP.", "Pr's filled 4f level can really lie above the anions' bands, and narrow the gap greatly.", "The gap in r²SCAN is usually too narrow, unless a real 4f level lies inside it."], "values": {"filled_shells": {"Pr 5d": {"electrons_per_atom": 0.9, "centre_eV": -2.28, "lower_mark_eV": -3.2, "upper_mark_eV": -1.1}, "Zr 4d": {"electrons_per_atom": 1.4, "centre_eV": -2.82, "lower_mark_eV": -3.7, "upper_mark_eV": -1.6}, "F 2p": {"electrons_per_atom": 5.5, "centre_eV": -1.49, "lower_mark_eV": -3.1, "upper_mark_eV": -0.3}}, "shares_within_0.3_eV_of_the_valence_band_top_percent": {"F 2p": 99}, "shares_within_0.3_eV_of_the_conduction_band_bottom_percent": {"Zr 4d": 82, "F 2p": 9, "Pr 5d": 4, "the rest": 4}, "shares_of_the_highest_filled_state_percent": {"F 2p": 99}, "shares_of_the_lowest_empty_state_percent": {"Zr 4d": 86, "F 2p": 9, "the rest": 4}}, "structure": {"cell": {"a": 7.801, "b": 10.098, "c": 11.017}, "sites": [["Pr", "4a", 0, 0, 0.25], ["Zr", "8j", 0.1329, 0.3193, 0], ["F", "4d", 0.5, 0, 0], ["F", "8j", 0.13, 0.7193, 0], ["F", "16k", 0.1028, 0.1858, 0.1365], ["F", "16k", 0.2353, 0.0766, 0.3714]], "relaxed_in": "r²SCAN", "starting_structure": "a measured one from the Crystallography Open Database"}, "ground_state": {"method": "r²SCAN", "program": "our DFT code", "energy_above_hull_meV_per_atom": 10, "magnetic_order_without_4f_moments": "none"}, "run_times": {"this_property": ["Our DFT code, r²SCAN single point with density of states (28 atoms, 4×4×4 k-mesh, 9×9×9 k-mesh for the density of states): 62 s on 16 vCPUs (AMD EPYC)."]}}